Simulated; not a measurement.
{"formula": "YBiCu2O2S2", "space_group": "P4mm", "property": "orbital make-up of the electronic states", "method": {"name": "r²SCAN, with Löwdin's projections of the states", "program": "our DFT code", "known_error": "In our tests on 61 crystals, our DFT code and VASP agreed within 0.05 eV on a centre and 1 point on a share nine times in ten, but another choice of orbitals often changes a share by 10 to 60% of itself, and typically moves a centre by 0.1 eV, or by 0.3 for an early metal's d and 0.7 for a metal's p."}, "notes": ["Our DFT code projects the states on free atoms' orbitals, made orthogonal by Löwdin's method, and our own script averages over energy, so counts and shares are approximate.", "A shell's centre is the mean energy of the middle 80% of its filled states, over all its element's atoms, and its marks are the means around their 10% and 90% points. Its count includes its share of the bonds, so a formally empty shell has one too.", "What a shell has below the lowest energy that is counted, as in the 2s bands of N, O and F, is left out, so its count can be short.", "Energies are from the valence-band top, and states are counted down to −12 eV, or −17 for Bi 6s. A shell may have gaps between its marks, so its centre is a mean and needn't be a level. Weight in a distant band can pull a mark far out, and the centre too.", "The shares of the highest filled and the lowest empty state are means over any states that are degenerate with them. Those within 0.3 eV can differ, since a flatter band nearby can outweigh that state.", "The rest of the states lies in shells that aren't named, such as most elements' outer s, or in no orbital, as between the atoms. Most metals' empty p shells aren't projected on, so their neighbours' counts and shares take in part of that weight.", "The d shell of Y is wide enough to take in part of the neighbours' states, so its weight in the filled states can be too high.", "These states are calculated without spin–orbit coupling, which would split Bi 6p.", "The remaining notes are on the crystal's structure and ground state.", "r²SCAN binds monovalent Cu in oxides too weakly against divalent Cu and the metal, by about 0.1 eV for each Cu atom in our test against measurement. So it makes Cu₂O unstable against CuO and Cu, though the real one is stable.", "r²SCAN puts Cu's and Ag's filled d levels too high, so such a compound's gap is typically 0.6 to 1.1 eV too narrow, and can close.", "With spin–orbit coupling a gap in r²SCAN is usually too narrow, so it needn't be nearer the real one than the gap without."], "values": {"filled_shells": {"Y 4d": {"electrons_per_atom": 1.3, "centre_eV": -4.43, "lower_mark_eV": -6.3, "upper_mark_eV": -1.5}, "Bi 6s": {"electrons_per_atom": 1.8, "centre_eV": -9.8, "lower_mark_eV": -11.6, "upper_mark_eV": -2.9}, "Bi 6p": {"electrons_per_atom": 1.4, "centre_eV": -5.17, "lower_mark_eV": -6.5, "upper_mark_eV": -2.1}, "Cu 3d": {"electrons_per_atom": 9.8, "centre_eV": -2.02, "lower_mark_eV": -3.9, "upper_mark_eV": -0.7}, "O 2p": {"electrons_per_atom": 4.9, "centre_eV": -4.31, "lower_mark_eV": -6.6, "upper_mark_eV": -2.9}, "S 3p": {"electrons_per_atom": 5.0, "centre_eV": -3.79, "lower_mark_eV": -6.0, "upper_mark_eV": -0.6}}, "shares_within_0.3_eV_of_the_valence_band_top_percent": {"Cu 3d": 47, "S 3p": 44, "O 2p": 2, "Y 4d": 2, "Bi 6p": 2, "Bi 6s": 1, "the rest": 2}, "shares_within_0.3_eV_of_the_conduction_band_bottom_percent": {"Bi 6p": 53, "S 3p": 7, "Cu 3d": 4, "Bi 6s": 3, "O 2p": 2, "Y 4d": 1, "the rest": 30}, "shares_of_the_highest_filled_state_percent": {"S 3p": 46, "Cu 3d": 44, "O 2p": 4, "Bi 6s": 2, "Bi 6p": 1, "Y 4d": 1, "the rest": 2}, "shares_of_the_lowest_empty_state_percent": {"Bi 6p": 53, "Cu 3d": 5, "S 3p": 5, "Bi 6s": 3, "O 2p": 1, "the rest": 32}}, "structure": {"cell": {"a": 3.826, "c": 8.506}, "sites": [["Y", "1a", 0, 0, 0], ["Bi", "1b", 0.5, 0.5, 0.285], ["Cu", "2c", 0.5, 0, 0.6555], ["O", "2c", 0.5, 0, 0.1411], ["S", "1a", 0, 0, 0.4923], ["S", "1b", 0.5, 0.5, 0.8301]], "relaxed_in": "r²SCAN", "starting_structure": "a calculated one from the Open Quantum Materials Database"}, "ground_state": {"method": "r²SCAN", "program": "our DFT code", "energy_above_hull_meV_per_atom": 25, "magnetic_order": "none"}, "run_times": {"this_property": ["Our DFT code, r²SCAN single point with density of states (8 atoms, 147 k-points, 1,575-point k-mesh for the density of states): 11 s on 16 vCPUs (AMD EPYC)."]}}